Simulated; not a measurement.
{"title": "Br* + H* → HBr(g), at two neighbouring top atoms (Si–Br and Si–H) on otherwise H-covered 4H-SiC(0001)", "sort": "recombinative desorption", "process": "epitaxy on 4H-SiC from the vapour, or its doping, pretreatment or contamination", "equation": "Br* + H* → HBr(g)", "surface": "H-covered 4H-SiC(0001): the face that ends in Si. Each dangling bond bears H, except at the reacting site. The site is two neighbouring top atoms (Si and Si), of which the first bears Br and the second H. In the equation, * marks a group on the surface.", "series": [{"series": "recombinative desorption, as the reaction changes (crystal: 4H-SiC; face: (0001); cover of the other sites: H; site: two neighbouring top atoms)", "what_changes": "the reaction", "here": "Br* + H* → HBr(g), at two neighbouring top atoms (Si–Br and Si–H)"}, {"series": "recombinative desorption, as the face changes (reaction: Br* + H* → HBr(g); crystal: 4H-SiC; cover of the other sites: H)", "what_changes": "the face", "here": "(0001), at two neighbouring top atoms (Si–Br and Si–H)"}], "method": {"slab": "The slab has 8 atomic layers, and was built at the bulk's r²SCAN+rVV10 lattice constants. Its lowest two layers are held, as is the underside's ending of H. The top's reconstruction and cover were chosen, and weren't tested against others. For this record DFT relaxed all but the 36 held atoms of the slab's 120 (Si₄₈C₄₈H₂₃Br), in a periodic cell of 10.65 by 10.65 Å at 120° (0.98 nm²) that is 25 Å high. Any DFT that went into making the slab beforehand, as for its lattice constants, was done in our DFT code, another plane-wave PAW code.", "dft": "Plane-wave PAW DFT in VASP 6.6.1, with a cutoff of 500 eV, a 2×2 mesh of k-points shifted from Γ by 0.5 and 0.5 of a step, Gaussian smearing of 0.02 eV and a dipole correction. Each gas is one molecule in a box, at the same cutoff. The PAW datasets are VASP's Br_GW, C_GW_new, H_GW and Si, whose projectors are applied in real space on slabs. Structures were converged on r²SCAN+rVV10's own forces, to 0.03 eV/Å unless a doubt says otherwise, by our optimiser, in which a learned potential only chooses the next point. Each energy is then a single point from a fresh start, with its total moment held at a whole number. Where a closed shell on a slab had orbitals that polarise easily, or a narrow gap, a start with opposed moments was tried too, and a triplet if that won, if the gap was narrow or, in r²SCAN+rVV10, if one atom had filled and empty levels close together. A molecule with a small gap was tried at other total moments. Other methods began from r²SCAN+rVV10's moments, and on a slab kept an open shell's total. The lowest state is given, and that search can miss a lower one. The values in HSE06-D3(BJ), rev-vdW-DF2 and RPBE are such single points on r²SCAN+rVV10's structures, and not those methods' own minima or saddles. RPBE has no dispersion term, so can put a state that dispersion binds, as it does a large adsorbed molecule, far too high. Short launches in RPBE start each run, seed its spins, and print the charges of r²SCAN+rVV10's orbitals, which they then hold still. Their energies and forces, of which VASP can warn, aren't used.", "search": "Paths were searched with the potential PET-MAD (PET-MAD-S 1.6, learned from r²SCAN without spin), with D3(BJ) added. From 1 choice of reacting atoms it relaxed 80 poses with the bonds half made, tried to climb from 1 of them to saddles, and drove the bonds from 10 other starts, and found 10 paths, repeats included. One of the lowest paths was then tried in DFT. A lower path, or another reaction altogether, may exist.", "zero_point_terms": "They are harmonic, from the vibrations of 9 atoms at and around the reacting bonds, with all the others held. Each is for r²SCAN+rVV10's own states, and needn't suit a method whose value is between others. DFT's are from central differences of 0.03 Å, which soften the turning of an X–H, so that a free H₂'s or HF's reads up to about 200i cm⁻¹. "}, "known_errors": ["This sort of step missed our check against measurements. Against 6 measured barriers to the desorption of H₂ from Si, Ge and diamond, and of HCl and HBr from Ge, with zero-point terms added and the lowest of our mechanisms for each, r²SCAN+rVV10 was off by 0.33 eV on average (15% of their mean size), and too high in 4. On the same structures the error was 0.34 eV (15%) in HSE06-D3(BJ), 0.43 eV (19%) in rev-vdW-DF2, 0.49 eV (21%) in RPBE. Of 8 differences over 0.3 eV between those cases, r²SCAN+rVV10 had the right sign in 8, and was off by 0.63 eV (39%) on average. Most of the references rest on desorption peaks with an assumed prefactor, and are uncertain by about 15%. The largest misses, on diamond, are each for one mechanism. These checks, and any counts of repeated searches, are from calculations in our DFT code, another code. On our DFT code's structures for 81 cases, VASP's barriers and energies differed from that code's by a mean 0.016 eV in r²SCAN+rVV10 (1.4% of their mean size), by 0.009 eV or less in HSE06-D3(BJ) and RPBE (under 1%), and by 0.031 eV in rev-vdW-DF2 (3%). In the 38 quickest of 64 cases that were repeated whole, r²SCAN+rVV10's values differed by a median 0.013 eV (1%). But three of those searches ended with another path or site, and had values up to fourfold, or 1.5 eV, apart.", "In 94 random steps of this kind, a second search with two to four times the tries found a path more than 0.1 eV lower, or one with no barrier, in 6, where barriers averaged 1.0 eV. Six slower ones hadn't ended, and neither search can find a mechanism that wasn't among its routes.", "In our DFT code, a finer k-mesh moved barriers and reaction energies by under 0.01 eV on average (under 1%), and by 0.17 eV at most.", "Energies are electronic ones, extrapolated to no smearing, with no zero-point, thermal or entropy terms and no spin–orbit coupling. They hold for this slab and coverage, and the slab's size wasn't varied for this case."], "doubts": ["Some of these results are doubtful; see the notes after them."], "reacting_bonds": {"site_and_mechanism": "the two groups join and leave", "bonds_to_form": ["Br120–H119"], "bonds_to_break": ["Si1–H119"], "bonds_free_to_break_or_stay": ["Si5–Br120"]}, "outcome": "No saddle was found, and the barrier is unknown. A rough scan of the bonds' lengths rose 0.36 eV above both the path's start and the products apart.", "values": [{"quantity": "barrier", "definition": "No saddle was found, in r²SCAN+rVV10. The other methods didn't test that.", "eV": null}, {"quantity": "reaction energy", "definition": "The energy of the products apart less that of the surface before the step. It's negative where the step releases energy. The surface after is the lowest of 2 relaxed forms.", "eV": {"r²SCAN+rVV10": 4.16, "HSE06-D3(BJ)": 4.38, "rev-vdW-DF2": 4.11, "RPBE": 3.43}, "agreement": "The slab's 3 methods with dispersion agree on the sign, and span 0.27 eV, or 6% of r²SCAN+rVV10's value. RPBE, without dispersion, has the same sign as r²SCAN+rVV10.", "zero_point_term_to_add_eV": {"r²SCAN+rVV10": -0.12}}], "notes": ["HSE06-D3(BJ)'s exact exchange is on VASP's coarser grid (PRECFOCK = Fast). "], "states": {"about": "All of these are r²SCAN+rVV10's, unless a key names another method. An atom's number is its place in the cell, and a bonded neighbour is any atom within about 1.3 times the sum of the covalent radii, which at a saddle can be a mere contact. Energies count from the surface before the step, with any arriving gas far away. Stiff vibrations are the harmonic ones above 1300 cm⁻¹, of the atoms around the reacting bonds alone. An atom's moment is that within its Voronoi cell. A slab's gap and edges are those of the whole thin slab at its k-points, surface states and underside included, so they aren't the material's own. Those points omit Γ, so they can overstate even the slab's gap, and serve only to compare states. Where a molecule has no bound empty level, its LUMO is a state of its box. The dipole is the whole cell's, and is positive where its positive end is on top. Bader's charges are from VASP's smooth valence density, in basins that critic2 found, and in tests lay up to 0.23 e from those of our DFT code (about 6% of Si's, and 10% of H's). ", "in_order": [{"state": "the surface before the step", "is": "a minimum", "energy_eV": 0.0, "lengths_Å": {"Br120–H119": 3.21, "Si1–H119": 1.49, "Si5–Br120": 2.24}, "stiff_vibrations_per_cm": [2196], "bonded_neighbours_Å": {"Si1": "H119 1.49, C23 1.88, C13 1.88, C15 1.89", "Si5": "C18 1.87, C19 1.87, C15 1.87, Br120 2.24", "H119": "Si1 1.49", "Br120": "Si5 2.24"}, "bader_charges_e": {"Si1": 2.72, "Si5": 2.71, "H119": -0.65, "Br120": -0.69}, "gap_eV": {"r²SCAN+rVV10": 3.15, "HSE06-D3(BJ)": 3.75}, "band_edges_from_the_vacuum_eV": {"r²SCAN+rVV10": {"highest_filled": -6.31, "lowest_empty": -3.16}, "HSE06-D3(BJ)": {"highest_filled": -6.68, "lowest_empty": -2.93}}, "dipole_e_Å": -1.06}, {"state": "the path's start", "is": "a minimum", "energy_eV": 0.0, "lengths_Å": {"Br120–H119": 3.2, "Si1–H119": 1.49, "Si5–Br120": 2.24}}, {"state": "the path's end", "is": "no minimum, but the point to which the atoms were dragged", "energy_eV": 4.51, "lengths_Å": {"Br120–H119": 1.43, "Si1–H119": 3.69, "Si5–Br120": 4.12}}, {"state": "the surface after the step", "is": "a minimum", "bonded_neighbours_Å": {"Si1": "C15 1.88, C23 1.88, C13 1.88", "Si5": "C15 1.88, C19 1.88, C18 1.88"}, "bader_charges_e": {"Si1": 2.06, "Si5": 2.06}, "moments_muB": {"cell": 2.0, "Si1": 0.65, "Si5": 0.65}, "gap_eV": {"r²SCAN+rVV10": 1.65, "HSE06-D3(BJ)": 2.11}, "band_edges_from_the_vacuum_eV": {"r²SCAN+rVV10": {"highest_filled": -5.28, "lowest_empty": -3.63}, "HSE06-D3(BJ)": {"highest_filled": -5.53, "lowest_empty": -3.42}}, "dipole_e_Å": -1.01}, {"state": "the leaving gas", "is": "a molecule of HBr", "lengths_Å": {"Br120–H119": 1.42}, "stiff_vibrations_per_cm": [2651], "bonded_neighbours_Å": {"H119": "Br120 1.42", "Br120": "H119 1.42"}, "bader_charges_e": {"H119": 0.13, "Br120": -0.13}, "homo_lumo_gap_eV": {"r²SCAN+rVV10": 6.77, "HSE06-D3(BJ)": 7.31}}]}, "structures": {"about": "Positions in Å of the reacting groups and the atoms that hold them, with the vacuum along +z. The slab is periodic in its plane, so two bonded atoms may be printed a cell apart. The minima and saddles are r²SCAN+rVV10's.", "the path's start": "Si1 1.78 -0.01 15.25; Si5 1.78 3.07 15.23; C13 3.55 0.00 14.63; C15 0.89 1.54 14.64; C18 3.55 3.07 14.64; C19 0.89 4.61 14.64; C23 0.89 -1.54 14.62; H119 1.77 -0.05 16.74; Br120 1.78 3.07 17.47", "the surface after the step": "Si1 1.77 0.00 15.22; Si5 1.78 3.08 15.22; C13 3.56 0.00 14.63; C15 0.88 1.54 14.63; C18 3.56 3.07 14.63; C19 0.88 4.62 14.63; C23 0.88 -1.55 14.62"}, "notes_on_the_results": {"doubts": ["The total spin changes between the path's end and the products apart. The crossing between the spin states wasn't calculated, and may lie higher or slow the step.", "The products apart have unpaired spins, which the path's end lacks, and the stretch on which those unpair wasn't calculated."]}, "run_times": ["relaxations with the learned potential PET-MAD and D3(BJ) (120 atoms): 30 s on 8 vCPUs (AMD EPYC).", "search for the step's paths with the learned potential PET-MAD and D3(BJ) (120 atoms): 376 s on 16 vCPUs (AMD EPYC).", "r²SCAN+rVV10 relaxation in VASP, with the learned potential PET-MAD choosing the steps, 5 runs (118 to 120 atoms): 434 to 3,201 s each on 32 vCPUs (AMD EPYC, Intel Xeon).", "r²SCAN+rVV10 single point in VASP, after a rough start in RPBE, 8 runs (118 to 120 atoms): 284 to 3,261 s each on 32 vCPUs (AMD EPYC, Intel Xeon).", "r²SCAN+rVV10 search for saddles and their ends in VASP, with the learned potential PET-MAD choosing the steps (120 atoms): 8,008 s on 32 vCPUs (AMD EPYC).", "r²SCAN+rVV10 relaxation of a molecule in VASP, with the learned potential PET-MAD choosing the steps (2 atoms): 76 s on 8 vCPUs (AMD EPYC).", "r²SCAN+rVV10 single point of a molecule in VASP, after a rough start in RPBE (2 atoms): 119 s on 8 vCPUs (AMD EPYC).", "rev-vdW-DF2 single point of a molecule in VASP, after a rough start in RPBE (2 atoms): 43 s on 8 vCPUs (Intel Xeon).", "RPBE single point of a molecule in VASP, after a rough start in RPBE (2 atoms): 18 s on 8 vCPUs (Intel Xeon).", "HSE06-D3(BJ) single point of a molecule in VASP, after a rough start in RPBE (2 atoms): 37 s on 8 vCPUs (Intel Xeon).", "rev-vdW-DF2 single point in VASP, after a rough start in RPBE (120 atoms): 313 s on 16 vCPUs (AMD EPYC).", "RPBE single point in VASP, after a rough start in RPBE (120 atoms): 150 s on 16 vCPUs (AMD EPYC).", "HSE06-D3(BJ) single point in VASP, after a rough start in RPBE, 2 runs (118 to 120 atoms): 1,923 to 4,394 s each on 32 vCPUs (AMD EPYC).", "rev-vdW-DF2 single point in VASP, after a rough start in RPBE (118 atoms): 420 s on 32 vCPUs (AMD EPYC).", "RPBE single point in VASP, after a rough start in RPBE (118 atoms): 274 s on 32 vCPUs (AMD EPYC).", "r²SCAN+rVV10 force constants by finite differences in VASP, 2 runs (118 to 120 atoms): 3,740 to 5,427 s each on 32 vCPUs (AMD EPYC, Intel Xeon).", "r²SCAN+rVV10 force constants by finite differences in VASP (2 atoms): 314 s on 8 vCPUs (Intel Xeon)."]}